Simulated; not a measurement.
{"formula": "C8H16CdCl4N6O2", "space_group": "P-1", "property": "electric field gradients and quadrupole couplings", "method": {"name": "r²SCAN+rVV10", "program": "dft", "known_error": "In our tests on 74 crystals, 83 quadrupole couplings of various elements lay typically 10% from the measured ones, and within 25% four times in five, though small ones can be far off."}, "notes": ["The gradients are for atoms at rest. Vzz is the tensor's principal value of largest size. A coupling is the size of eQVzz/h, for the isotope's tabulated quadrupole moment Q (Stone, IAEA, INDC(NDS)-0833, 2021). A site's number counts its element's sites in the structure's order.", "Our tests had no ²H, and no ¹⁴N in a molecule. Where water or a CH₃, NH₃ or NH₄ group turns, a measured coupling is an average, and can be far smaller.", "The remaining notes are on the crystal's structure and ground state.", "In a crystal of molecules, the gap in r²SCAN+rVV10 was typically 35 to 45% narrower than by G₀W₀ in our tests."], "values": {"sites": {"Cd": {"Vzz_1e21_V_per_m2": 4.8, "asymmetry": 0.18}, "C1": {"Vzz_1e21_V_per_m2": 3.65, "asymmetry": 0.72}, "C2": {"Vzz_1e21_V_per_m2": 3.2, "asymmetry": 0.31}, "C3": {"Vzz_1e21_V_per_m2": 1.97, "asymmetry": 0.55}, "C4": {"Vzz_1e21_V_per_m2": 3.89, "asymmetry": 0.06}, "C5": {"Vzz_1e21_V_per_m2": 3.53, "asymmetry": 0.76}, "C6": {"Vzz_1e21_V_per_m2": 3.12, "asymmetry": 0.27}, "C7": {"Vzz_1e21_V_per_m2": 2.04, "asymmetry": 0.63}, "C8": {"Vzz_1e21_V_per_m2": 3.95, "asymmetry": 0.08}, "O1": {"Vzz_1e21_V_per_m2": -14.2, "asymmetry": 0.23, "isotope": "17O", "quadrupole_coupling_size_MHz": 8.77, "highest_NQR_line_MHz": 2.61}, "O2": {"Vzz_1e21_V_per_m2": -15.1, "asymmetry": 0.08, "isotope": "17O", "quadrupole_coupling_size_MHz": 9.33, "highest_NQR_line_MHz": 2.79}, "N1": {"Vzz_1e21_V_per_m2": -7.36, "asymmetry": 0.45, "isotope": "14N", "quadrupole_coupling_size_MHz": 3.64, "highest_NQR_line_MHz": 3.14}, "N2": {"Vzz_1e21_V_per_m2": -6.97, "asymmetry": 0.36, "isotope": "14N", "quadrupole_coupling_size_MHz": 3.45, "highest_NQR_line_MHz": 2.89}, "N3": {"Vzz_1e21_V_per_m2": -9.29, "asymmetry": 0.11, "isotope": "14N", "quadrupole_coupling_size_MHz": 4.59, "highest_NQR_line_MHz": 3.57}, "N4": {"Vzz_1e21_V_per_m2": -6.97, "asymmetry": 0.35, "isotope": "14N", "quadrupole_coupling_size_MHz": 3.44, "highest_NQR_line_MHz": 2.89}, "N5": {"Vzz_1e21_V_per_m2": -7.02, "asymmetry": 0.5, "isotope": "14N", "quadrupole_coupling_size_MHz": 3.47, "highest_NQR_line_MHz": 3.03}, "N6": {"Vzz_1e21_V_per_m2": -8.87, "asymmetry": 0.11, "isotope": "14N", "quadrupole_coupling_size_MHz": 4.38, "highest_NQR_line_MHz": 3.41}, "H1": {"Vzz_1e21_V_per_m2": 3.08, "asymmetry": 0.2, "isotope": "2H", "quadrupole_coupling_size_MHz": 0.213, "highest_NQR_line_MHz": 0.17}, "H2": {"Vzz_1e21_V_per_m2": 2.51, "asymmetry": 0.08, "isotope": "2H", "quadrupole_coupling_size_MHz": 0.173, "highest_NQR_line_MHz": 0.134}, "H3": {"Vzz_1e21_V_per_m2": 3.19, "asymmetry": 0.19, "isotope": "2H", "quadrupole_coupling_size_MHz": 0.221, "highest_NQR_line_MHz": 0.176}, "H4": {"Vzz_1e21_V_per_m2": 2.62, "asymmetry": 0.08, "isotope": "2H", "quadrupole_coupling_size_MHz": 0.181, "highest_NQR_line_MHz": 0.139}, "H5": {"Vzz_1e21_V_per_m2": 2.92, "asymmetry": 0.17, "isotope": "2H", "quadrupole_coupling_size_MHz": 0.202, "highest_NQR_line_MHz": 0.16}, "H6": {"Vzz_1e21_V_per_m2": 2.68, "asymmetry": 0.06, "isotope": "2H", "quadrupole_coupling_size_MHz": 0.185, "highest_NQR_line_MHz": 0.142}, "H7": {"Vzz_1e21_V_per_m2": 2.75, "asymmetry": 0.09, "isotope": "2H", "quadrupole_coupling_size_MHz": 0.19, "highest_NQR_line_MHz": 0.147}, "H8": {"Vzz_1e21_V_per_m2": 3.42, "asymmetry": 0.16, "isotope": "2H", "quadrupole_coupling_size_MHz": 0.236, "highest_NQR_line_MHz": 0.187}, "H9": {"Vzz_1e21_V_per_m2": 2.59, "asymmetry": 0.07, "isotope": "2H", "quadrupole_coupling_size_MHz": 0.179, "highest_NQR_line_MHz": 0.137}, "H10": {"Vzz_1e21_V_per_m2": 3.15, "asymmetry": 0.16, "isotope": "2H", "quadrupole_coupling_size_MHz": 0.218, "highest_NQR_line_MHz": 0.172}, "H11": {"Vzz_1e21_V_per_m2": 2.98, "asymmetry": 0.18, "isotope": "2H", "quadrupole_coupling_size_MHz": 0.206, "highest_NQR_line_MHz": 0.164}, "H12": {"Vzz_1e21_V_per_m2": 2.66, "asymmetry": 0.08, "isotope": "2H", "quadrupole_coupling_size_MHz": 0.184, "highest_NQR_line_MHz": 0.142}, "H13": {"Vzz_1e21_V_per_m2": 2.75, "asymmetry": 0.08, "isotope": "2H", "quadrupole_coupling_size_MHz": 0.19, "highest_NQR_line_MHz": 0.146}, "H14": {"Vzz_1e21_V_per_m2": 2.7, "asymmetry": 0.07, "isotope": "2H", "quadrupole_coupling_size_MHz": 0.187, "highest_NQR_line_MHz": 0.143}, "H15": {"Vzz_1e21_V_per_m2": 2.74, "asymmetry": 0.07, "isotope": "2H", "quadrupole_coupling_size_MHz": 0.189, "highest_NQR_line_MHz": 0.145}, "H16": {"Vzz_1e21_V_per_m2": 2.59, "asymmetry": 0.07, "isotope": "2H", "quadrupole_coupling_size_MHz": 0.179, "highest_NQR_line_MHz": 0.137}, "Cl1": {"Vzz_1e21_V_per_m2": 9.24, "asymmetry": 0.45, "Vzz_axis": "at 61° to the line to its nearest atom, an H", "isotope": "35Cl", "quadrupole_coupling_size_MHz": 18.3, "highest_NQR_line_MHz": 9.44}, "Cl2": {"Vzz_1e21_V_per_m2": 6.07, "asymmetry": 0.76, "Vzz_axis": "at 80° to the line to its nearest atom, an H", "isotope": "35Cl", "quadrupole_coupling_size_MHz": 12.0, "highest_NQR_line_MHz": 6.55}, "Cl3": {"Vzz_1e21_V_per_m2": 9.73, "asymmetry": 0.24, "Vzz_axis": "towards a neighbouring Cd", "isotope": "35Cl", "quadrupole_coupling_size_MHz": 19.2, "highest_NQR_line_MHz": 9.71}, "Cl4": {"Vzz_1e21_V_per_m2": 8.93, "asymmetry": 0.16, "Vzz_axis": "at 70° to the line to its nearest atom, an H", "isotope": "35Cl", "quadrupole_coupling_size_MHz": 17.6, "highest_NQR_line_MHz": 8.86}}}, "structure": {"cell": {"a": 7.528, "b": 7.611, "c": 14.699, "alpha": 78.62, "beta": 85.86, "gamma": 81.6}, "sites": [["Cd", "2i", 0.0599, 0.2294, 0.2872], ["C", "2i", 0.1598, 0.7061, 0.5027], ["C", "2i", 0.1858, 0.6652, 0.4065], ["C", "2i", 0.222, 0.7264, 0.0003], ["C", "2i", 0.3279, 0.0074, 0.9102], ["C", "2i", 0.3579, 0.5131, 0.9211], ["C", "2i", 0.397, 0.6961, 0.8696], ["C", "2i", 0.451, 0.7154, 0.4552], ["C", "2i", 0.4554, 0.6632, 0.2935], ["O", "2i", 0.0201, 0.7154, 0.5495], ["O", "2i", 0.418, 0.3657, 0.9052], ["N", "2i", 0.131, 0.791, 0.0689], ["N", "2i", 0.2411, 0.5471, 0.9948], ["N", "2i", 0.3082, 0.8171, 0.9287], ["N", "2i", 0.3264, 0.7309, 0.5273], ["N", "2i", 0.3789, 0.2661, 0.5399], ["N", "2i", 0.3763, 0.6703, 0.3858], ["H", "2i", 0.0729, 0.7063, 0.1217], ["H", "2i", 0.1029, 0.7678, 0.3584], ["H", "2i", 0.133, 0.9207, 0.0771], ["H", "2i", 0.1472, 0.533, 0.4045], ["H", "2i", 0.1938, 0.4458, 0.0433], ["H", "2i", 0.2678, 0.0736, 0.8446], ["H", "2i", 0.2638, 0.0727, 0.9657], ["H", "2i", 0.3021, 0.2375, 0.5992], ["H", "2i", 0.3413, 0.7282, 0.8005], ["H", "2i", 0.3462, 0.7842, 0.5838], ["H", "2i", 0.344, 0.219, 0.4838], ["H", "2i", 0.3986, 0.3644, 0.7056], ["H", "2i", 0.4062, 0.5542, 0.2687], ["H", "2i", 0.416, 0.7912, 0.2464], ["H", "2i", 0.4706, 0.0212, 0.9055], ["H", "2i", 0.4587, 0.2952, 0.1388], ["Cl", "2i", 0.063, 0.4476, 0.758], ["Cl", "2i", 0.1504, 0.181, 0.1208], ["Cl", "2i", 0.1644, 0.9842, 0.6775], ["Cl", "2i", 0.3634, 0.137, 0.3498]], "relaxed_in": "r²SCAN+rVV10", "starting_structure": "a measured one from the Crystallography Open Database"}, "ground_state": {"method": "r²SCAN+rVV10", "program": "dft", "energy_above_hull_meV_per_atom": 142, "magnetic_order": "none"}, "notes_on_the_results": {"notes": ["By Löwdin's projections, Cl1's p orbital along the axis of Vzz holds 1.82 electrons, and the two across it 1.94 each on average; Cl3's p orbital along the axis of Vzz holds 1.82 electrons, and the two across it 1.94 each on average; Cl4's p orbital along the axis of Vzz holds 1.82 electrons, and the two across it 1.94 each on average. These counts move charge from anions to cations, so they compare only between sites with like neighbours, and to about 0.03 electron. In our tests an imbalance of under 0.2 electron followed the gradient poorly."]}, "run_times": {"this_property": ["r²SCAN+rVV10 single point with electric field gradients (74 atoms, 50 k-points): 75 s on 16 vCPUs (Intel Xeon).", "r²SCAN+rVV10 single point (74 atoms, 50 k-points): 60 s on 16 vCPUs (Intel Xeon).", "Together these used 36 vCPU-minutes."]}}